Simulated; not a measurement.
{"formula": "Ba2InTaO6", "space_group": "Fm-3m", "property": "point defect", "of": {"defect": "N on O's site"}, "method": {"name": "HSE06 supercell at one k-point, with the atoms held where r²SCAN left them after a search in PBEsol, and corrected for its size", "program": "VASP 6.6.1, with our DFT code for the band gap and the permittivities, and pydefect 0.10.1 for the correction"}, "notes": ["Each charge's spin was chosen at a k-point that splits degenerate levels, and in PBEsol unless another came close there, so a higher one may be the true one. Only the nearest neighbours are listed, so longer bonds may be left out.", "In such a compound of Ta, HSE06's gap may be too wide as well as too narrow, and the levels' depths err with it.", "The remaining notes are on the crystal's structure and ground state.", "In a wide-gap oxide of Ti, V, Nb, Ta, Mo or W, the gap in r²SCAN is typically 0 to 15% below the measured edge of absorption, by our tests."], "caution": "Some of these results are doubtful; see the notes after them.", "structure": {"cell": {"a": 8.305}, "sites": [["Ba", "8c", 0.25, 0.25, 0.25], ["In", "4a", 0, 0, 0], ["Ta", "4b", 0.5, 0.5, 0.5], ["O", "24e", 0.2604, 0, 0]], "relaxed_in": "r²SCAN", "starting_structure": "a calculated one from the Materials Project"}, "values": {"host_band_gap_eV": 5.88, "stable_charges": [3, 2, 0, -1], "transition_levels": [{"charges": "+3/+2", "above_valence_band_eV": 0.54, "below_conduction_band_eV": 5.34}, {"charges": "+2/0", "above_valence_band_eV": 1.52, "below_conduction_band_eV": 4.36}, {"charges": "0/-1", "above_valence_band_eV": 1.89, "below_conduction_band_eV": 3.99}]}, "ground_state": {"method": "r²SCAN", "program": "our DFT code", "energy_above_hull_meV_per_atom": 0, "magnetic_order": "none"}, "notes_on_the_results": {"notes": ["Charges from +3 to −1 were calculated, in a supercell of 60 atoms whose images lie 10.2 Å apart. There, at one mean-value k-point, away from Γ, VASP relaxed 22 defect structures with PBEsol, and then, with r²SCAN, the best at each charge that the defect held. A relaxation stops, often at its first step in the second functional, once it is predicted to gain under 4 meV more in the first or 8 meV in the second, and that gain is counted. One that runs out of steps may have up to 50 meV left. The size correction (after Kumagai and Oba) uses a static permittivity of 26.", "VASP then ran HSE06 on five of the defect's structures and on the perfect cell, with the atoms held. Those are the states that were stable in r²SCAN or might become so, and the hybrid hasn't tested any other charge. The valence-band top is the perfect cell's highest level, moved by r²SCAN's step from its k-point to the true top, and the gap of 5.9 eV is HSE06's by our DFT code. These values leave out spin–orbit coupling, which narrows the ground state's gap by 0.05 eV.", "As the Fermi level rises through the gap, the defect's charge goes from +3 to +2, then 0, then −1. (+3/+2) lies 0.54 eV above the valence-band top and 5.34 eV below the conduction-band bottom. (+2/0) lies 1.52 eV above the valence-band top and 4.36 eV below the conduction-band bottom. It takes more than one electron at once (negative U), and there the charge +1 lies 0.10 eV higher. (0/−1) lies 1.89 eV above the valence-band top and 3.99 eV below the conduction-band bottom.", "Counting from the valence-band top, the study from r²SCAN's energies, in the same gap, has (+3/+2) at 0.70 eV; (+2/+1) at 1.29 eV; (+1/0) at 1.46 eV; (0/−1) at 1.95 eV.", "At a charge of −1, it has 1 Ta at 1.88 Å and 1 In at 2.12 Å, where O had 1 Ta at 1.99 Å and 1 In at 2.16 Å. At a charge of 0, with one unpaired electron and 72% of the atoms' spin on one N, it has 1 Ta at 2.07 Å, 1 In at 2.15 Å and 3 Ba at 2.90 to 2.96 Å, where O had 1 Ta at 1.99 Å, 1 In at 2.16 Å and 3 Ba at 2.94 Å. At a charge of +2, with one unpaired electron and 87% of the atoms' spin on one N and one O, it has 1 O at 1.38 Å, 1 Ta at 2.16 Å and 1 In at 2.24 Å, where O had 1 Ta at 1.99 Å and 1 In at 2.16 Å, and one O atom has moved 1.5 Å towards the defect's site. At a charge of +3, with two unpaired electrons and 81% of the atoms' spin on one N and one O, it has 1 O at 1.29 Å and 1 In at 2.28 Å, where O had 1 Ta at 1.99 Å and 1 In at 2.16 Å (of which 1 Ta is now 2.28 Å away), and one O atom has moved 1.6 Å towards the defect's site.", "At a charge of +3, HSE06 leaves a force of 1.9 eV/Å, net of any in the perfect cell, on an atom, so that state might gain up to some tenths of an eV by relaxing."], "on_the_method": {"known_error": "Only two deep acceptors' levels were checked, which were 0.06 and 0.13 eV deeper than measured."}}, "run_times": {"this_property": ["Our DFT code, HSE06 single point with band energies (10 atoms, 4×4×4 k-mesh, bands at 1 k-point): 33 s on 16 vCPUs (Intel Xeon).", "Our DFT code, r²SCAN single point with band energies (10 atoms, 5×5×5 k-mesh, bands at 4 k-points): 6 s on 4 vCPUs (Intel Xeon).", "Our DFT code, r²SCAN DFPT Γ-point phonons, permittivity and Born charges with their ground state (10 atoms, 4×4×4 k-mesh, further k-points of its own for the field's response): 30 s on 4 vCPUs (AMD EPYC).", "pydefect, finite-size charge corrections, 28 runs: 2 to 4 s each on 4 vCPUs, summing to 66 s.", "Its runs, timed or not, include those on the perfect crystal, and the semilocal search for the defect's structures."]}}